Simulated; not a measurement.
{"material": "amorphous Nb₂Sr₂O₇ on 4H-SiC", "family": "amorphous insulators on GaN and silicon carbide", "design": {"channel": "4H-SiC", "host": "Sr", "guest": "Nb", "share": 0.5, "nitrogen": 0}, "what": "one cell of amorphous Nb₂Sr₂O₇", "formula": "Nb18Sr18O63", "method": "Quenched from the melt with the learned potential PET-MAD, which also gave the vibrations, and relaxed with its cell in r²SCAN (our DFT code). The gap with vibrations is from one snapshot, so its difference from the gap at rest is noisy. A gap is at Γ. It passes over one filled level for every 20 anions, and up to as many empty ones that are spread over fewer than ten atoms. The number of empty levels that are passed over is 2 in r²SCAN, 1 in HSE06, and in dielectric-dependent PBE0 1 at rest and 3 in the snapshot. So those four gaps may not all end on the same level. With 1 empty level passed over in each, and the same filled ones, the gaps would be 4.44, 5.54, 6.88 and 6.34 eV. Our DFT code is version 0.2.0, and VASP is version 6.6.1, in our patched build r10. PET-MAD gives forces in two ways, as the gradient of its energy and by a quicker direct prediction, which needn't agree with it. This cell was quenched with the gradient, and the glasses in the method's own check against measurements with the direct forces. The optical permittivity is from r²SCAN in VASP.", "check_against_measurements": {"summary": "Barriers for holes were compared with 18 photoemission values from three groups, mostly of simple oxides on GaN. A change of insulator within one group's values was 0.63 eV off, against 1.03 eV for predicting no change, but among the metal oxides alone it was hardly better than predicting no change. Barriers for electrons failed the same check (1.6 eV off, no better than no change), and oxynitrides, the interface's own dipole and the other properties are unchecked.", "properties": {"barrier for holes": {"bar": "missed, with an error in a change of 0.63 eV, where 0.5 was allowed and predicting no change gives 1.03", "least_change_taken_as_resolved": "0.65 eV"}}, "failed": {"barrier for electrons": "an error in a change of 1.63 eV, against a bar of 0.50 and 1.60 for predicting no change"}}, "known_limit": "Against 12 measured cases on GaN and SiC, ten of this method's conduction edges were within about 0.8 eV, as often high as low. MgO's was about 3 eV too low, and that of an oxide of Al and Ti 1.5 eV too high. So a change in the barrier for electrons between insulators was no better than predicting none.", "caveats": ["By our own rule, a cell is partly crystallised if its cations' strongest Bragg peak is over half a perfect crystal's. Glassy ones have 0.15 to 0.4 of it, and some lie between.", "The hybrid's gaps of these glasses can miss those of real films by about 2 eV either way. Silica's is 9.9 eV against a measured 8.9 (Afanas'ev and Stesmans, 2000), and MgO's barriers on GaN are 2.3 eV for holes and 0.1 for electrons, against a measured 1.2 and 2.8 (Supardan and colleagues, 2019)."], "quench_ps": 13.8, "partly_crystallised": false, "density_g_cm3": 4.16, "optical_permittivity_zz": 3.228, "gap_ev": {"r2scan": 4.485, "hse06": 5.538, "dielectric_dependent_pbe0": 6.876, "dielectric_dependent_pbe0_with_vibrations": 6.457}, "cations": {"Nb": {"anions_around": 4.889, "median_bond_angstrom": 1.881}, "Sr": {"anions_around": 6.667, "median_bond_angstrom": 2.564}}, "largest_force_left_ev_angstrom": 0.04, "structure_from_learned_potential": {"lattice_angstrom": [[11.996, 0.0, 0.0], [0.0, 11.996, 0.0], [0.0, 0.0, 11.996]], "sites_fractional": [["O", 0.4516, 0.1743, 0.498], ["Nb", 0.1681, 0.2142, 0.583], ["Nb", 0.3762, 0.293, 0.4416], ["O", 0.073, 0.809, 0.4585], ["O", 0.8053, 0.376, 0.3844], ["O", 0.1771, 0.0307, 0.2711], ["O", 0.1525, 0.5758, 0.5143], ["Nb", 0.6349, 0.8108, 0.5082], ["O", 0.6026, 0.9887, 0.8381], ["O", 0.7752, 0.1811, 0.8905], ["Sr", 0.1444, 0.6431, 0.1232], ["O", 0.4323, 0.8615, 0.2616], ["O", 0.5182, 0.4697, 0.6859], ["O", 0.3189, 0.297, 0.8407], ["O", 0.0461, 0.6266, 0.3143], ["Nb", 0.7487, 0.2974, 0.2678], ["O", 0.2191, 0.2512, 0.0831], ["O", 0.7618, 0.8615, 0.4378], ["Sr", 0.694, 0.804, 0.8225], ["O", 0.8374, 0.9416, 0.904], ["O", 0.428, 0.0834, 0.1998], ["Nb", 0.2479, 0.8521, 0.8798], ["O", 0.9168, 0.6017, 0.5605], ["O", 0.0321, 0.085, 0.07], ["Sr", 0.4564, 0.9476, 0.05], ["O", 0.0334, 0.2613, 0.3154], ["O", 0.0563, 0.8398, 0.1479], ["O", 0.3259, 0.7045, 0.4605], ["Sr", 0.0763, 0.6703, 0.6847], ["Sr", 0.9313, 0.305, 0.7825], ["Nb", 0.5766, 0.5517, 0.8003], ["Sr", 0.0246, 0.3309, 0.1088], ["O", 0.2307, 0.1765, 0.4307], ["O", 0.9744, 0.8553, 0.7048], ["O", 0.4716, 0.4125, 0.4536], ["O", 0.6217, 0.1779, 0.6987], ["O", 0.7325, 0.5877, 0.7891], ["Nb", 0.7106, 0.0872, 0.7856], ["O", 0.4616, 0.3128, 0.0902], ["O", 0.2746, 0.3434, 0.5531], ["O", 0.6859, 0.536, 0.5171], ["Sr", 0.9212, 0.9507, 0.5347], ["Nb", 0.1541, 0.6897, 0.4071], ["O", 0.5102, 0.6854, 0.8249], ["Sr", 0.9148, 0.7995, 0.3011], ["Sr", 0.4423, 0.6275, 0.0248], ["Nb", 0.5174, 0.2034, 0.1901], ["O", 0.6227, 0.1459, 0.0946], ["Sr", 0.0018, 0.4451, 0.4485], ["Sr", 0.1917, 0.136, 0.8975], ["O", 0.229, 0.5177, 0.7649], ["Nb", 0.4034, 0.7239, 0.3196], ["O", 0.7917, 0.8834, 0.1519], ["O", 0.2892, 0.7519, 0.991], ["Sr", 0.4486, 0.0558, 0.6922], ["Sr", 0.8247, 0.0645, 0.0691], ["O", 0.2503, 0.9768, 0.0446], ["O", 0.0602, 0.3154, 0.6206], ["O", 0.8038, 0.4097, 0.6577], ["O", 0.1942, 0.4402, 0.2138], ["Sr", 0.3433, 0.5398, 0.5949], ["Nb", 0.0696, 0.1209, 0.3586], ["O", 0.8171, 0.0187, 0.6951], ["Sr", 0.6341, 0.3346, 0.5645], ["O", 0.3534, 0.9629, 0.8534], ["Nb", 0.1233, 0.976, 0.129], ["O", 0.2355, 0.7761, 0.7521], ["Sr", 0.657, 0.3225, 0.9868], ["Nb", 0.2322, 0.4127, 0.8753], ["O", 0.2407, 0.133, 0.6874], ["Nb", 0.9638, 0.9607, 0.8156], ["Nb", 0.3007, 0.3605, 0.1414], ["Nb", 0.7863, 0.5606, 0.6266], ["O", 0.6191, 0.2147, 0.3208], ["O", 0.8016, 0.6908, 0.9802], ["O", 0.6955, 0.7351, 0.6302], ["O", 0.5502, 0.7176, 0.4112], ["Nb", 0.8858, 0.5532, 0.9375], ["O", 0.3744, 0.2917, 0.2799], ["O", 0.7443, 0.6665, 0.2261], ["Sr", 0.6198, 0.54, 0.33], ["O", 0.0958, 0.3407, 0.9029], ["O", 0.9548, 0.0232, 0.332], ["O", 0.0531, 0.1092, 0.5183], ["O", 0.8315, 0.4109, 0.9405], ["Nb", 0.7263, 0.7557, 0.1055], ["O", 0.6673, 0.3956, 0.1855], ["O", 0.9627, 0.5635, 0.8089], ["O", 0.0104, 0.1058, 0.794], ["O", 0.5414, 0.9228, 0.5549], ["O", 0.8474, 0.2433, 0.1644], ["O", 0.99, 0.5392, 0.0486], ["O", 0.451, 0.6071, 0.2298], ["Sr", 0.3608, 0.0144, 0.374], ["O", 0.5543, 0.4833, 0.9337], ["O", 0.2467, 0.7241, 0.2711], ["O", 0.5841, 0.7832, 0.0506], ["O", 0.0961, 0.9131, 0.8979], ["O", 0.2939, 0.4744, 0.0163]]}, "structure_after_r2scan": {"lattice_angstrom": [[11.644, 0.128, 0.05], [0.128, 11.696, 0.513], [0.05, 0.513, 12.503]], "sites_fractional": [["O", 0.442, 0.1464, 0.4901], ["Nb", 0.1564, 0.1989, 0.5802], ["Nb", 0.3746, 0.2794, 0.4386], ["O", 0.0863, 0.8135, 0.4648], ["O", 0.7808, 0.3732, 0.3928], ["O", 0.1605, 0.0381, 0.2779], ["O", 0.1364, 0.5662, 0.5287], ["Nb", 0.6127, 0.7848, 0.4983], ["O", 0.6018, 0.9961, 0.8246], ["O", 0.7622, 0.1988, 0.8746], ["Sr", 0.1346, 0.646, 0.1329], ["O", 0.4197, 0.8544, 0.2519], ["O", 0.5433, 0.5048, 0.6672], ["O", 0.3381, 0.2929, 0.8427], ["O", 0.025, 0.6261, 0.3351], ["Nb", 0.776, 0.2719, 0.2823], ["O", 0.2289, 0.2408, 0.0881], ["O", 0.7395, 0.8539, 0.4404], ["Sr", 0.7062, 0.8169, 0.8166], ["O", 0.8398, 0.9514, 0.906], ["O", 0.4399, 0.0857, 0.2288], ["Nb", 0.2537, 0.8569, 0.8906], ["O", 0.9129, 0.6877, 0.5856], ["O", 0.031, 0.0984, 0.0686], ["Sr", 0.4621, 0.9635, 0.0723], ["O", 0.9706, 0.2493, 0.3281], ["O", 0.0442, 0.8504, 0.1595], ["O", 0.3196, 0.6783, 0.4511], ["Sr", 0.1031, 0.6846, 0.6884], ["Sr", 0.9406, 0.3293, 0.7789], ["Nb", 0.5848, 0.572, 0.7901], ["Sr", 0.0265, 0.3306, 0.0901], ["O", 0.2108, 0.1767, 0.4285], ["O", 0.9852, 0.86, 0.7236], ["O", 0.4785, 0.3952, 0.4582], ["O", 0.6191, 0.1862, 0.6762], ["O", 0.7488, 0.5922, 0.7876], ["Nb", 0.7083, 0.1024, 0.7754], ["O", 0.4717, 0.3139, 0.1004], ["O", 0.271, 0.327, 0.5469], ["O", 0.717, 0.5986, 0.4896], ["Sr", 0.909, 0.9186, 0.5485], ["Nb", 0.1456, 0.6822, 0.416], ["O", 0.5193, 0.7042, 0.8302], ["Sr", 0.8936, 0.8008, 0.3071], ["Sr", 0.4504, 0.6223, 0.0193], ["Nb", 0.5411, 0.1988, 0.2016], ["O", 0.6161, 0.1323, 0.0915], ["Sr", 0.9733, 0.4456, 0.4597], ["Sr", 0.1976, 0.1369, 0.8984], ["O", 0.2548, 0.5247, 0.7632], ["Nb", 0.3937, 0.7087, 0.307], ["O", 0.7865, 0.8846, 0.1461], ["O", 0.2805, 0.7394, 0.9982], ["Sr", 0.4417, 0.037, 0.6878], ["Sr", 0.8226, 0.071, 0.0574], ["O", 0.2516, 0.9739, 0.0609], ["O", 0.048, 0.3067, 0.6094], ["O", 0.8319, 0.4457, 0.6303], ["O", 0.1869, 0.4339, 0.1995], ["Sr", 0.3458, 0.5142, 0.5868], ["Nb", 0.0485, 0.1123, 0.3717], ["O", 0.8198, 0.0225, 0.6992], ["Sr", 0.6527, 0.3586, 0.565], ["O", 0.3597, 0.9733, 0.8729], ["Nb", 0.121, 0.9852, 0.1406], ["O", 0.2504, 0.799, 0.7631], ["Sr", 0.6675, 0.328, 0.0005], ["Nb", 0.2526, 0.4135, 0.8758], ["O", 0.2382, 0.1192, 0.6859], ["Nb", 0.9668, 0.9737, 0.816], ["Nb", 0.3056, 0.3523, 0.1426], ["Nb", 0.7899, 0.6029, 0.6201], ["O", 0.6684, 0.1572, 0.3132], ["O", 0.8043, 0.6972, 0.9699], ["O", 0.665, 0.7336, 0.6417], ["O", 0.5364, 0.6989, 0.3975], ["Nb", 0.8964, 0.5612, 0.9263], ["O", 0.3808, 0.2933, 0.2848], ["O", 0.7485, 0.6528, 0.2102], ["Sr", 0.6258, 0.5254, 0.3237], ["O", 0.1099, 0.3438, 0.8976], ["O", 0.9401, 0.007, 0.353], ["O", 0.0413, 0.0893, 0.5258], ["O", 0.846, 0.4139, 0.9421], ["Nb", 0.7319, 0.7561, 0.0947], ["O", 0.654, 0.3567, 0.2117], ["O", 0.9837, 0.5656, 0.8063], ["O", 0.0109, 0.1243, 0.7934], ["O", 0.5041, 0.8942, 0.5264], ["O", 0.8422, 0.2531, 0.1475], ["O", 0.9974, 0.5464, 0.0378], ["O", 0.4453, 0.5967, 0.2202], ["Sr", 0.3556, 0.9916, 0.3848], ["O", 0.5574, 0.4807, 0.9123], ["O", 0.2308, 0.7171, 0.2753], ["O", 0.583, 0.7851, 0.0511], ["O", 0.1018, 0.9274, 0.9027], ["O", 0.3048, 0.4666, 0.011]]}, "run_times": ["r²SCAN and HSE06 on the channel's crystal in our DFT code (8 atoms): 8 s on 16 vCPUs (Intel Xeon).", "melt and quench of the insulator on the channel with PET-MAD, 10 runs (268 atoms): 671 to 1,529 s each on 16 vCPUs (AMD EPYC, Intel Xeon).", "r²SCAN relaxation of the stack in our DFT code, 10 runs (364 atoms): 271 to 565 s each on 16 vCPUs (AMD EPYC, Intel Xeon).", "melt, quench and vibrations of the glass with PET-MAD, on its energy's gradient, 6 runs (99 atoms): 1,878 to 2,005 s each on 4 vCPUs (Intel Xeon).", "r²SCAN relaxation of the glass in our DFT code, 6 runs (99 atoms): 214 to 676 s each on 16 vCPUs (AMD EPYC).", "levels of the glass in our DFT code, once with HSE06 and twice with dielectric-dependent PBE0, 6 runs (99 atoms): 211 to 441 s each on 16 vCPUs (AMD EPYC, Intel Xeon)."]}